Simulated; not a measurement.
{"formula": "YIr4B4", "space_group": "P4_2/n", "property": "vacancy", "of": {"defect": "Ir vacancy", "charge": 0}, "method": {"name": "r²SCAN supercell, relaxed in a fixed cell", "program": "dft", "known_error": "In 25 pure metals the vacancy's energy was 0.3 eV from the measured one on average and up to 1.1 eV off; no alloy or metallic compound was checked, and of magnetic compounds only two oxides, whose O vacancies were 0.3 and 0.9 eV too high."}, "notes": ["It is in a supercell of 72 atoms that repeats every 10.8 Å.", "In the compound the chemical potential of Ir is at most its element's, and wherever it is lower, the vacancy costs less by as much.", "The values leave out spin–orbit coupling."], "values": {"formation_energy_with_its_atom_put_in_its_element_eV": 2.38, "the_same_with_no_atom_moved_eV": 3.03, "element_as": "fcc Ir (space group Fm-3m)", "change_of_net_moment_muB": 0.0}, "structure": {"origin_choice": 2, "cell": {"a": 7.604, "c": 3.961}, "sites": [["Y", "2a", 0.25, 0.25, 0.25], ["Ir", "8g", 0.0894, 0.6408, 0.1378], ["B", "8g", 0.0274, 0.9072, 0.1396]], "relaxed_in": "r²SCAN", "starting_structure": "a calculated one from the Materials Project"}, "ground_state": {"method": "r²SCAN", "program": "dft", "energy_above_hull_meV_per_atom": 0, "magnetic_order": "none"}, "notes_on_the_results": {"notes": ["Relaxing moves the nearest atoms: 4 B by between 0.18 Å inwards and 0.05 Å outwards.", "A learned potential (PET-OMat) gave DFT its first guess, and found no other low minimum by pushing the atoms around this vacancy."]}, "run_times": {"this_property": ["The learned potential PET-OMat, relaxations of a supercell with a vacancy (71 atoms, 1 defect position): 41 s on 16 vCPUs (AMD EPYC).", "r²SCAN relaxation in a fixed cell, 2 runs (16 k-points): 64 s (72 atoms, 5 steps) and 71 s (71 atoms, 7 steps) on 16 vCPUs (AMD EPYC).", "r²SCAN single point, 5 runs: from 18 s (18 atoms, 800 k-points) to 5.4 min (71 atoms, 200 k-points) on 16 vCPUs (AMD EPYC), summing to 8.7 min.", "r²SCAN single point (18 atoms, 64 k-points): 10 s on 4 vCPUs (AMD EPYC).", "Together these used 3.1 vCPU-hours.", "Its runs, timed or not, include those on the perfect crystal, but not any shared ones behind its element's energy."]}}